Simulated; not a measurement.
{"formula": "AgAs2", "space_group": "P2_1/c", "property": "band gap under pressure", "method": {"name": "r²SCAN, from cells of slightly less and more volume with the shape and atoms relaxed, at 0 K", "program": "dft", "known_error": "In our tests of r²SCAN on nine mostly stiff crystals without moments, the gap's dE/d ln V was on average 1.0 eV from the measured one and its dE/dP 7 meV per GPa, though a soft crystal's error per GPa can be many times that."}, "caution": "Some of these results are doubtful; see the notes after them.", "structure": {"cell": {"a": 6.414, "b": 5.491, "c": 8.444, "beta": 112.67}, "sites": [["Ag", "4e", 0.152, 0.0236, 0.4173], ["As", "4e", 0.2544, 0.7284, 0.7], ["As", "4e", 0.4022, 0.1071, 0.0803]], "relaxed_in": "r²SCAN", "starting_structure": "a calculated one from the Alexandria database"}, "values": {"gap_slope_with_pressure_meV_per_GPa": 8.1, "gap_slope_with_log_volume_eV": -0.45, "least_direct_gap_slope_with_log_volume_eV": 0.6, "hydrostatic_bulk_modulus_GPa": 55.5}, "ground_state": {"method": "r²SCAN", "program": "dft", "energy_above_hull_meV_per_atom": 33, "band_gap_eV": 0.56, "magnetic_order": "none"}, "notes_on_the_results": {"notes": ["With 2% less and more volume (steps of 0.02 in ln V), and the shape and atoms relaxed, the pressure changes by +1.17 and −1.05 GPa, which is a bulk modulus of 55.5 GPa. Each 1% of volume changes a by 0.27%, b by 0.29% and c by 0.33%, and the angles too.", "The r²SCAN gap changes by +10 meV when squeezed and by −8 meV when stretched, so dE/d ln V is −0.45 eV and dE/dP is 8.1 meV per GPa.", "The least direct gap changes by −14 meV when squeezed and by +10 meV when stretched, so its dE/d ln V is 0.60 eV and its dE/dP is −10.7 meV per GPa.", "A slope of under 1 eV in the volume is within the method's error, so even its sign is unsure.", "The remaining notes are on the crystal's structure and ground state.", "At its size, the gap in r²SCAN is typically 20 to 40% too narrow, by our tests, and can be under half the real one."]}, "run_times": {"this_property": ["r²SCAN relaxation in a fixed cell, 7 runs (12 atoms, 150 k-points): from 17 s (2 steps) to 28 s (5 steps) on 16 vCPUs (AMD EPYC), summing to 2.6 min.", "r²SCAN single point with band energies, 3 runs (12 atoms, bands at 62 k-points): from 10 s (80 k-points) to 14 s (90 k-points) on 16 vCPUs (AMD EPYC), summing to 35 s.", "Together these used 51 vCPU-minutes."]}}